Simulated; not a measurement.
{"formula": "La2MgZnTe5", "space_group": "Cmc2_1", "property": "band gap under pressure", "method": {"name": "r²SCAN+rVV10, from cells of slightly less and more volume with the shape and atoms relaxed, at 0 K", "program": "dft", "known_error": "In our tests of r²SCAN on nine mostly stiff crystals without moments, the gap's dE/d ln V was on average 1.0 eV from the measured one and its dE/dP 7 meV per GPa, though a soft crystal's error per GPa can be many times that."}, "notes": ["The slopes leave out spin–orbit coupling, which can change them.", "The remaining notes are on the crystal's structure and ground state.", "Without spin–orbit coupling, a narrow gap in r²SCAN+rVV10 of a compound of Sb, Te, Hg or Tl can be too wide as well as too narrow.", "With spin–orbit coupling a gap in r²SCAN+rVV10 is usually too narrow, so it needn't be nearer the real one than the gap without."], "caution": "Some of these results are doubtful; see the notes after them.", "values": {"gap_slope_with_pressure_meV_per_GPa": -21.5, "gap_slope_with_log_volume_eV": 1.13, "least_direct_gap_slope_with_log_volume_eV": 0.84, "hydrostatic_bulk_modulus_GPa": 52.5}, "structure": {"cell": {"a": 4.366, "b": 19.011, "c": 12.95}, "sites": [["La", "4a", 0, 0.1132, 0], ["La", "4a", 0, 0.1307, 0.3839], ["Mg", "4a", 0, 0.2025, 0.6738], ["Zn", "4a", 0, 0.4367, 0.2318], ["Te", "4a", 0, 0.0468, 0.6246], ["Te", "4a", 0, 0.2861, 0.0231], ["Te", "4a", 0, 0.3103, 0.3335], ["Te", "4a", 0, 0.3544, 0.688], ["Te", "4a", 0, 0.4977, 0.9078]], "relaxed_in": "r²SCAN+rVV10", "starting_structure": "a calculated one from the Alexandria database"}, "ground_state": {"method": "r²SCAN+rVV10", "program": "dft", "energy_above_hull_meV_per_atom": 21, "band_gap_eV": 1.06, "band_gap_with_spin_orbit_eV": 0.86, "magnetic_order": "none"}, "notes_on_the_results": {"notes": ["With 2% less and more volume (steps of 0.02 in ln V), and the shape and atoms relaxed, the pressure changes by +1.09 and −1.01 GPa, which is a bulk modulus of 52.5 GPa. Each 1% of volume changes a by 0.27%, b by 0.36% and c by 0.37%.", "The r²SCAN+rVV10 gap changes by −24 meV when squeezed and by +21 meV when stretched, so dE/d ln V is 1.13 eV and dE/dP is −21.5 meV per GPa.", "The least direct gap changes by −18 meV when squeezed and by +16 meV when stretched, so its dE/d ln V is 0.84 eV and its dE/dP is −16.0 meV per GPa.", "A slope of under 1 eV in the volume is within the method's error, so even its sign is unsure."]}, "run_times": {"this_property": ["r²SCAN+rVV10 relaxation in a fixed cell, 6 runs (18 atoms, 80 k-points): from 48 s (3 steps) to 87 s (5 steps) on 16 vCPUs (Intel Xeon), summing to 6.8 min.", "r²SCAN+rVV10 single point with band energies, 3 runs (18 atoms, 20 k-points, bands at 22 k-points): 14 to 30 s each on 16 vCPUs (Intel Xeon), summing to 69 s.", "Together these used 2.1 vCPU-hours."]}}